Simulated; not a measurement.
{"formula": "Sn3Te4", "space_group": "R-3m", "property": "shifts of the vibrations at Γ with pressure", "method": {"name": "harmonic modes at Γ, from force constants by displacements in r²SCAN+rVV10, in cells with 2% less and more volume, with the shape and atoms relaxed", "program": "The DFT code, with our own scripts for the modes and their slopes", "known_error": "In our only test on a metal, Sb, the slope was nearly twice the measured one, while in 14 insulators without moments, half of 62 measured slopes, all under 10 cm⁻¹ per GPa, were met within 0.4."}, "notes": ["A Grüneisen parameter is −d ln ν/d ln V, and a slope is that times the frequency over the bulk modulus, both at zero pressure and 0 K.", "Under 50 cm⁻¹ neither a Grüneisen parameter nor a slope counts as a value, since a small error in the forces can change them much.", "In our tests, two codes' Grüneisen parameters differed by up to 0.15 for lines above 170 cm⁻¹, and mostly by up to 0.4 for those from 90 to 150, and none under 90 was compared. For a line near 90 cm⁻¹ that pressure softens fast, they were −5.9 and −4.4.", "In our tests on 20 non-magnetic metals in r²SCAN, 1.5 times the k-points along each axis changed the highest line's Grüneisen parameter by 3% or less in 18, and by 10 and 14% in the other two.", "The k-points can move a metal's low modes far: in our tests a denser mesh raised one by half in one metal, and made a large imaginary one real in another.", "The values leave out spin–orbit coupling."], "caution": "Some of these results are doubtful; see the notes after them.", "values": {"highest_mode_slope_cm-1_per_GPa": 2.7, "highest_mode_gruneisen_parameter": 0.5, "least_gruneisen_parameter_of_modes_from_50_cm-1": 0.4, "modes": [{"frequency_cm-1": 26, "symmetry": "Eg", "allowed_in": "Raman", "gruneisen_parameter": null, "slope_cm-1_per_GPa": null, "kinetic_energy_and_motion": "Te 53%, Sn 47%"}, {"frequency_cm-1": 51, "symmetry": "A1g", "allowed_in": "Raman", "gruneisen_parameter": 3.4, "slope_cm-1_per_GPa": 5.2, "kinetic_energy_and_motion": "Te 63%, Sn 37%"}, {"frequency_cm-1": 53, "symmetry": "A2u", "allowed_in": "infrared", "gruneisen_parameter": 3.8, "slope_cm-1_per_GPa": 6.0, "kinetic_energy_and_motion": "Te 78%, Sn 22%"}, {"frequency_cm-1": 54, "symmetry": "Eu", "allowed_in": "infrared", "gruneisen_parameter": 1.7, "slope_cm-1_per_GPa": 2.7, "kinetic_energy_and_motion": "Sn 52%, Te 48%"}, {"frequency_cm-1": 97, "symmetry": "Eu", "allowed_in": "infrared", "gruneisen_parameter": 1.3, "slope_cm-1_per_GPa": 3.9, "kinetic_energy_and_motion": "Sn 59%, Te 41%; stretches Sn–Te"}, {"frequency_cm-1": 97, "symmetry": "Eg", "allowed_in": "Raman", "gruneisen_parameter": 0.8, "slope_cm-1_per_GPa": 2.2, "kinetic_energy_and_motion": "Te 97%"}, {"frequency_cm-1": 101, "symmetry": "A1g", "allowed_in": "Raman", "gruneisen_parameter": 1.4, "slope_cm-1_per_GPa": 4.4, "kinetic_energy_and_motion": "Te 97%; stretches Sn–Te"}, {"frequency_cm-1": 118, "symmetry": "A2u", "allowed_in": "infrared", "gruneisen_parameter": 0.6, "slope_cm-1_per_GPa": 2.1, "kinetic_energy_and_motion": "Sn 74%, Te 26%; stretches Sn–Te"}, {"frequency_cm-1": 118, "symmetry": "Eg", "allowed_in": "Raman", "gruneisen_parameter": 0.8, "slope_cm-1_per_GPa": 2.8, "kinetic_energy_and_motion": "Sn 50%, Te 50%; stretches Sn–Te"}, {"frequency_cm-1": 121, "symmetry": "Eu", "allowed_in": "infrared", "gruneisen_parameter": 0.7, "slope_cm-1_per_GPa": 2.4, "kinetic_energy_and_motion": "Te 51%, Sn 49%"}, {"frequency_cm-1": 165, "symmetry": "A1g", "allowed_in": "Raman", "gruneisen_parameter": 0.4, "slope_cm-1_per_GPa": 2.0, "kinetic_energy_and_motion": "Sn 59%, Te 41%; stretches Sn–Te"}, {"frequency_cm-1": 167, "symmetry": "A2u", "allowed_in": "infrared", "gruneisen_parameter": 0.5, "slope_cm-1_per_GPa": 2.7, "kinetic_energy_and_motion": "Sn 63%, Te 37%; stretches Sn–Te"}], "bulk_modulus_GPa": 33, "percent_change_of_axes_for_1_percent_of_volume": {"a": 0.25, "c": 0.49}}, "structure": {"cell": {"a": 4.266, "c": 42.544}, "sites": [["Sn", "3a", 0, 0, 0], ["Sn", "6c", 0, 0, 0.2417], ["Te", "6c", 0, 0, 0.1301], ["Te", "6c", 0, 0, 0.3764]], "relaxed_in": "r²SCAN+rVV10", "starting_structure": "a calculated one from the Alexandria database"}, "ground_state": {"method": "r²SCAN+rVV10", "program": "dft", "energy_above_hull_meV_per_atom": 0, "magnetic_order": "none"}, "notes_on_the_results": {"notes": ["If it's really a metal, free electrons largely hide the infrared lines.", "A separate calculation of its harmonic spectrum, by frozen waves, found no imaginary mode at its own wavevectors."]}, "run_times": {"this_property": ["r²SCAN+rVV10 relaxation in a fixed cell, 7 runs (7 atoms, 432 k-points): from 7 s (1 step) to 21 s (5 steps) on 16 vCPUs (Intel Xeon), summing to 1.8 min.", "r²SCAN+rVV10 finite-difference Γ-point phonons with their ground state, 3 runs (7 atoms, 432 k-points): 2.7 to 3.8 min each on 16 vCPUs, summing to 9.9 min.", "Together these used 3.1 vCPU-hours."]}}